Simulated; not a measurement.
{"formula": "ScSbS3", "space_group": "P2_1/m", "property": "spin–orbit splittings at the band edges", "method": {"name": "r²SCAN with spin–orbit coupling", "program": "dft", "known_error": "In our tests on 11 semiconductors with no atom heavier than tellurium, r²SCAN's split-off energies were typically 5% under the measured ones (in Carrier and Wei, arXiv:cond-mat/0403409), while its gaps are usually too narrow, and its spin splittings have had only one test against measurement (Sakano et al., arXiv:1205.3005)."}, "notes": ["The bands, and so the gap, were made self-consistent with spin–orbit coupling, with no atom moved.", "The crystal has an inversion, which with time reversal keeps every level twofold, so no band's spins are split.", "Coordinates of k are in the reciprocal axes of the conventional cell.", "The remaining notes are on the crystal's structure and ground state.", "Without spin–orbit coupling, a narrow gap in r²SCAN+rVV10 of a compound of Sb, Te, Hg or Tl can be too wide as well as too narrow."], "structure": {"cell": {"a": 6.814, "b": 3.745, "c": 9.111, "beta": 90.57}, "sites": [["Sc", "2e", 0.0678, 0.25, 0.1784], ["Sb", "2e", 0.4196, 0.25, 0.8014], ["S", "2e", 0.0946, 0.25, 0.6704], ["S", "2e", 0.4029, 0.25, 0.336], ["S", "2e", 0.7872, 0.25, 0.9872]], "relaxed_in": "r²SCAN+rVV10", "starting_structure": "a calculated one from the Alexandria database"}, "values": {"r²SCAN_gap_without_the_coupling_eV": 0.9, "r²SCAN_gap_with_the_coupling_eV": 0.89, "valence_top_at": "zone-boundary point k = (0.5, 0, 0)", "conduction_bottom_at": "Γ", "valence_spin_splitting_meV": 0, "valence_spin_splitting_coefficient_α_eV_Å": 0, "conduction_spin_splitting_meV": 0, "conduction_spin_splitting_coefficient_α_eV_Å": 0}, "ground_state": {"method": "r²SCAN+rVV10", "program": "dft", "energy_above_hull_meV_per_atom": 48, "magnetic_order": "none"}, "notes_on_the_results": {"notes": ["Without the coupling, neither edge is a threefold level that lies clear of the other bands, so no split-off energy is given."]}, "run_times": {"this_property": ["r²SCAN single point, 2 runs (10 atoms): 4 s (36 k-points) and 11 s (168 k-points) on 4 vCPUs (AMD EPYC).", "r²SCAN single point with band energies (10 atoms, 108 k-points, bands at 158 k-points): 10 s on 16 vCPUs (AMD EPYC).", "r²SCAN single point with band energies (10 atoms, 108 k-points, bands at 10 k-points): 13 s on 4 vCPUs (AMD EPYC).", "r²SCAN+SOC single point with band energies (10 atoms, 60 k-points, with a search for the band edges over many further k-points): 1.8 min on 16 vCPUs (AMD EPYC).", "Together these used 33 vCPU-minutes."]}}